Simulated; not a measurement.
{"material": "amorphous TeO₂", "defect": "N in place of O", "method": "These results are calculated by density functional theory, in the hybrid HSE06 unless a key names another functional. The film is modelled by 6 periodic cells, with no surface, which were chosen from 8 for a low energy and a wide gap. First the learned potential PET-MAD-S 1.6 quenched them from the melt at about 50 K/ps, with springs to keep hot anions from pairing. r²SCAN then aged each by keeping whichever of over 100 local disturbances lowered it, and r²SCAN+rVV10 relaxed it to zero stress. Plain r²SCAN then relaxed its atoms once more. Each site is a random O atom of a cell. The film only relaxes about the defect, and isn't melted or annealed with it, so an impurity that was there during growth may be bonded otherwise. Our plane-wave PAW DFT code relaxed each charge at fixed volume and spin, first in r²SCAN (500 eV) from distorted starts and from the neighbouring charges' structures, and then in HSE06 (450 eV) from the best of those, at Γ. Spin–orbit coupling and zero-point motion are left out. Charged cells have Kumagai and Oba's correction, and vertical levels that of Gake et al., both in our own code, with the film's dielectric constants from perturbation theory in r²SCAN, at Γ in one to three of its cells.", "known_error": "In our tests, mostly on vacancies, H and main-group guests in oxides and nitrides, a site's thermodynamic level in HSE06 moved by 0.05 eV in VASP at the same structures (root mean square), by 0.2 in a cell four times as large, and by 0.2 with 60% more starts, which moved a mean of six sites by 0.1. Most hardly moved, and a few by 1 eV or more. Those starts moved HSE06's vertical levels by 0.4 eV, and formation energies in both HSE06 and r²SCAN by 0.2, apart from two sites in Si₃N₄. Where we compared them, HSE06's gaps of such cells lay from about 1.5 eV under measured ones (SiO₂ and AlN) to about 1 over (Nb₂O₅), so whether a level near an edge is in a real film's gap isn't settled.", "check_against_measurements": "In HSE06, eleven vertical levels in amorphous oxides were 0.9 eV from measured absorption, photoemission and detrapping energies (root mean square), which misses our bar of 0.6, though an absorption also has the attraction that these leave out. The error in a change was 1.2 eV, against 2.1 for predicting none. HSE06's thermodynamic levels in two silicate glasses failed against redox potentials in melts: under 80% of pairs were in order, and changes were worse than predicting none. A melt compensates each charge and these cells don't, and the errors follow the defect's charge, by about 1 eV for each unit.", "definitions": "A level is the Fermi level at which two relaxed charges are equal in energy, whatever barrier lies between them. A vertical level keeps the atoms of its first charge, and has no attraction between electron and hole. Each method's edges are its own highest filled and lowest empty levels of the same cell with nothing added. They can be tail states, and they and the film's own traps can lie on the miscoordinated atoms that a fast quench leaves. U is the level at which a charge gains an electron less that at which it loses one. It is given only at sites where every carrier is on or beside the defect, so its mean needn't be the difference of the mean levels. A carrier counts as spread if under about half of it lies in a sphere of 15 atoms' volume. So small a cell can't hold a shallow, hydrogen-like state. A state with no unpaired electron is spin-restricted. Each method has its own state of each charge, which is the lowest that it found, except that one with a spread carrier has to be 0.7 eV lower to count, and one with a carrier trapped elsewhere 0.5 eV. Charges that weren't tried can be lower, as the film itself can trap further carriers. A bond is any contact within 0.45 Å of the covalent radii's sum that no third atom bridges at over 80°. Formation energies have the Fermi level at the method's own valence edge, and exchange atoms with N₂ molecules and O₂ molecules. They leave out what the glass itself gained, where undoing the defect shows a gain. An atom's spin or share is that in its Voronoi cell.", "charges_tried": ["+1", "0", "−1"], "site": "4 of 6", "place_angstrom": [5.58, 5.67, 7.06], "bonds_of_the_O_that_was_there_in_r2scan": "Te at 1.88, Te at 2.06 Å", "the_host_cells_atoms_by_number_of_bonds_in_r2scan": {"O": {"1": 3, "2": 59, "3": 6}, "Te": {"3": 8, "4": 15, "5": 11}}, "structure_before_relaxing_made_from_the_r2scan_host": {"lattice_angstrom": [[12.537, -0.058, 0.458], [-0.056, 11.544, 0.26], [0.458, 0.265, 11.559]], "positions_angstrom": {"O1": [10.78, 6.25, 7.0], "O2": [3.38, 7.62, 10.24], "O3": [12.35, 3.47, 6.59], "O4": [8.45, 5.75, 5.36], "O5": [10.99, 3.39, 11.59], "O6": [0.16, 9.71, 6.45], "O7": [2.92, 10.2, 11.82], "O8": [7.01, 1.0, 10.24], "O9": [11.35, 1.76, 4.79], "O10": [3.28, 4.28, 3.96], "O11": [6.28, 2.68, 6.14], "O12": [9.64, 2.76, 2.69], "O13": [7.9, 2.53, 0.79], "O14": [8.27, 0.73, 6.98], "O15": [9.73, 3.59, 6.33], "O16": [2.31, -0.44, 7.22], "O17": [4.28, 2.74, 9.45], "O18": [11.48, 2.67, 8.94], "O19": [4.43, 6.4, 12.42], "O20": [1.34, 10.95, 2.54], "O21": [1.52, 6.46, 3.62], "O22": [1.85, 5.16, 6.07], "O23": [5.46, 1.57, 0.75], "O24": [4.84, 11.61, 3.21], "O25": [7.72, 4.66, 2.72], "O26": [6.37, 2.29, 3.36], "O27": [4.58, 11.33, 9.63], "O28": [5.67, 8.5, 7.51], "O29": [2.14, 4.3, 10.76], "O30": [10.29, 7.3, 3.62], "O31": [10.35, 7.36, 0.86], "O32": [10.05, 8.6, 7.93], "O33": [11.82, 0.86, 2.49], "O34": [3.6, 8.21, 2.86], "O35": [6.98, 10.05, 10.44], "O36": [2.9, 8.18, 7.57], "O37": [4.67, 8.63, 0.32], "O38": [9.63, 0.25, 1.19], "O39": [6.56, 9.25, 3.88], "O40": [3.01, 2.3, 0.75], "O41": [5.93, 11.35, 5.8], "O42": [8.91, 8.07, 10.22], "O43": [6.93, 10.94, 1.59], "O44": [7.34, 8.33, 0.96], "O45": [5.19, 3.94, 1.49], "O46": [10.16, 10.73, 6.66], "O47": [1.02, 9.2, 9.26], "O48": [8.82, 2.9, 9.76], "O49": [11.47, 10.47, 4.43], "O50": [7.74, 7.01, 8.02], "O51": [1.34, 2.24, 2.89], "O52": [12.22, 9.39, 1.2], "O53": [3.96, 9.32, 5.34], "O54": [3.1, 5.12, 8.42], "O55": [9.08, 9.53, 2.62], "O56": [1.91, 1.06, 9.57], "O57": [4.04, 6.66, 5.15], "O58": [2.25, 2.69, 7.28], "O59": [9.95, 11.22, 9.35], "O60": [6.67, 5.86, 0.29], "O61": [8.89, 8.91, 5.25], "O62": [5.78, 4.79, 4.5], "O63": [1.53, 4.6, 1.81], "O64": [11.48, 7.15, 9.66], "O65": [12.71, 0.88, 6.87], "O66": [0.73, 7.44, 10.99], "O67": [10.93, 4.95, 2.21], "Te68": [3.86, 4.52, 10.01], "Te69": [11.04, 2.03, 6.73], "Te70": [0.45, 0.61, 3.63], "Te71": [7.11, 2.78, 10.92], "Te72": [6.55, 11.16, 3.78], "Te73": [8.9, 10.4, 8.1], "Te74": [4.1, 9.6, 7.18], "Te75": [10.44, 2.04, 10.33], "Te76": [5.58, 5.74, 1.83], "Te77": [5.58, 11.17, 11.2], "Te78": [6.41, 1.03, 6.96], "Te79": [9.97, 0.86, 2.95], "Te80": [11.49, 6.75, 2.25], "Te81": [1.1, 4.16, 7.5], "Te82": [0.91, 10.87, 0.69], "Te83": [8.3, 8.12, 3.68], "Te84": [2.99, 7.88, 0.73], "Te85": [4.61, 2.18, 2.3], "Te86": [9.21, 4.03, 1.27], "Te87": [3.28, 1.3, 8.41], "Te88": [4.22, 4.83, 5.76], "Te89": [11.85, 8.58, 10.97], "Te90": [7.32, 3.64, 4.33], "Te91": [8.41, 10.08, 0.89], "Te92": [2.71, 7.94, 4.46], "Te93": [1.26, 2.94, 0.89], "Te94": [0.41, 11.0, 7.84], "Te95": [10.24, 5.22, 5.53], "Te96": [9.75, 6.88, 8.78], "Te97": [1.85, 7.46, 9.15], "Te98": [1.41, 4.57, 3.79], "Te99": [6.65, 7.13, 6.54], "Te100": [11.05, 9.24, 5.81], "Te101": [7.05, 8.03, 10.84], "N102": [5.58, 5.67, 7.06]}}, "gap_in_hse06_ev": 3.91, "gap_in_r2scan_ev": 3.1, "levels": [{"charges": "+1/0", "above_valence_edge_in_hse06_ev": 2.19, "below_conduction_edge_in_hse06_ev": 1.72, "above_valence_edge_in_r2scan_ev": 1.53}, {"charges": "0/−1", "above_valence_edge_in_hse06_ev": 0.87, "below_conduction_edge_in_hse06_ev": 3.04, "above_valence_edge_in_r2scan_ev": 0.46}, {"charges": "+1/−1", "above_valence_edge_in_hse06_ev": 1.53, "below_conduction_edge_in_hse06_ev": 2.38, "above_valence_edge_in_r2scan_ev": 0.99}], "vertical_levels": [{"from_charge": "0", "to_charge": "−1", "above_valence_edge_in_hse06_ev": 2.27, "below_conduction_edge_in_hse06_ev": 1.64}], "u_by_charge_in_hse06_ev": {"0": -1.32}, "states_in_hse06": [{"charge": "+1", "unpaired_electrons": 0, "carriers": "on or beside the defect", "lowest_of_the_charges_tried_at_fermi_levels": "below 1.53 eV", "formation_energy_in_hse06_ev": 2.54, "formation_energy_in_r2scan_ev": 3.06, "correction_included_in_hse06_ev": -0.01, "bonds_of_the_added_N": "O at 1.38, Te at 2.03, Te at 2.10 Å", "new_bonds_between_anions": ["O54–N102 at 1.38 Å"], "unpaired_electrons_tried_in_either_method": [0, 2], "starts": {"HSE06": 1, "r²SCAN": 18}, "largest_force_ev_per_angstrom": 0.031, "relaxed_positions_of_atoms_that_moved_over_0.15_angstrom": {"O1": [10.73, 5.89, 7.19], "O2": [3.28, 7.61, 10.36], "O3": [12.54, 3.4, 6.47], "O4": [8.5, 5.54, 5.39], "O6": [0.29, 9.59, 6.22], "O7": [2.76, 10.07, 11.51], "O8": [7.18, 1.08, 10.32], "O9": [11.54, 1.74, 4.58], "O10": [3.04, 4.24, 3.67], "O11": [6.53, 2.69, 6.34], "O14": [8.41, 0.62, 6.99], "O15": [9.94, 3.39, 6.02], "O16": [2.4, -0.62, 7.29], "O17": [4.55, 2.96, 9.38], "O18": [11.7, 2.82, 8.89], "O19": [4.24, 6.35, 12.58], "O20": [1.32, 10.94, 2.16], "O21": [1.26, 6.39, 3.58], "O22": [2.01, 5.13, 6.3], "O23": [5.47, 1.72, 0.67], "O24": [4.92, 11.74, 3.16], "O25": [7.87, 4.71, 2.77], "O26": [6.27, 2.38, 3.46], "O27": [4.73, 11.72, 9.77], "O28": [5.57, 8.38, 7.64], "O29": [2.25, 4.65, 10.33], "O30": [10.26, 7.5, 3.59], "O31": [10.25, 7.24, 0.83], "O32": [9.69, 8.27, 7.77], "O33": [11.8, 0.81, 2.24], "O34": [3.43, 8.21, 2.97], "O37": [4.61, 8.57, 0.49], "O38": [9.6, 0.33, 0.96], "O39": [6.6, 9.44, 3.87], "O40": [3.12, 3.03, 0.38], "O41": [6.04, 11.47, 5.7], "O42": [8.75, 7.96, 10.22], "O43": [6.94, 11.01, 1.38], "O45": [5.33, 4.03, 1.61], "O46": [10.39, 10.58, 6.81], "O47": [0.83, 9.01, 9.17], "O48": [8.99, 2.99, 9.8], "O50": [7.25, 6.43, 8.46], "O51": [1.38, 2.22, 2.3], "O52": [12.13, 9.19, 1.14], "O53": [3.85, 9.19, 5.45], "O54": [3.9, 5.58, 8.5], "O55": [9.02, 9.64, 2.49], "O56": [2.27, 1.36, 10.18], "O57": [3.92, 6.45, 5.01], "O58": [2.12, 2.86, 7.78], "O59": [9.95, 10.88, 9.42], "O60": [6.49, 6.01, 0.38], "O61": [9.01, 9.26, 5.11], "O62": [5.89, 4.87, 4.72], "O63": [1.18, 4.7, 1.46], "O64": [11.27, 6.99, 9.64], "O65": [12.95, 0.77, 6.6], "O66": [0.59, 7.29, 10.92], "O67": [10.8, 5.05, 2.41], "Te68": [4.13, 4.58, 10.32], "Te69": [11.27, 1.93, 6.46], "Te70": [0.56, 0.63, 3.23], "Te71": [7.29, 2.89, 10.9], "Te72": [6.6, 11.34, 3.82], "Te73": [8.94, 10.24, 8.08], "Te75": [10.65, 2.19, 10.3], "Te76": [5.42, 5.86, 1.93], "Te77": [5.78, 11.37, 11.38], "Te78": [6.58, 0.99, 6.98], "Te79": [9.97, 0.86, 2.7], "Te81": [0.86, 4.17, 7.59], "Te82": [0.74, 10.7, 0.37], "Te83": [8.29, 8.33, 3.67], "Te86": [9.22, 4.14, 1.38], "Te87": [3.45, 1.45, 8.79], "Te88": [3.84, 4.64, 5.71], "Te89": [11.71, 8.42, 10.89], "Te90": [7.39, 3.8, 4.46], "Te91": [8.38, 10.05, 0.71], "Te92": [2.63, 7.82, 4.55], "Te93": [1.25, 3.08, 0.42], "Te94": [0.48, 10.87, 7.58], "Te96": [9.54, 6.71, 8.83], "Te98": [1.23, 4.53, 3.39], "Te99": [6.22, 6.72, 6.98], "Te100": [11.09, 9.24, 5.62], "Te101": [6.91, 8.04, 10.88], "N102": [4.77, 5.37, 7.44]}}, {"charge": "0", "unpaired_electrons": 1, "carriers": "on or beside the defect", "formation_energy_in_hse06_ev": 4.72, "formation_energy_in_r2scan_ev": 4.59, "bonds_of_the_added_N": "Te at 1.99, Te at 2.13 Å", "atoms_with_most_spin": [{"atom": "N102", "spin": 0.91}], "unpaired_electrons_tried_in_either_method": [1], "starts": {"HSE06": 1, "r²SCAN": 17}, "largest_force_ev_per_angstrom": 0.046, "relaxed_positions_of_atoms_that_moved_over_0.15_angstrom": {"O28": [5.53, 8.34, 7.53], "O50": [7.79, 7.2, 7.99], "N102": [5.65, 5.53, 7.16]}}, {"charge": "−1", "unpaired_electrons": 0, "lowest_of_the_charges_tried_at_fermi_levels": "above 1.53 eV", "formation_energy_in_hse06_ev": 5.59, "formation_energy_in_r2scan_ev": 5.05, "correction_included_in_hse06_ev": 0.06, "bonds_of_the_added_N": "Te at 1.90, Te at 1.92 Å", "unpaired_electrons_tried_in_either_method": [0], "starts": {"HSE06": 1, "r²SCAN": 9}, "largest_force_ev_per_angstrom": 0.027, "relaxed_positions_of_atoms_that_moved_over_0.15_angstrom": {"O16": [2.26, -0.3, 7.28], "O27": [4.63, 11.18, 9.57], "Te88": [4.41, 4.9, 5.9], "N102": [5.57, 5.66, 7.22]}}]}